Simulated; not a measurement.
{"formula": "NaSbS2", "space_group": "C2/c", "property": "point defect", "of": {"defect": "Sb on Na's site"}, "method": {"name": "HSE06 supercell at one k-point, with the atoms held where r²SCAN left them after a search in PBEsol, and corrected for its size", "program": "VASP 6.6.1, with our DFT code for the band gap and the permittivities, and pydefect 0.10.1 for the correction", "known_error": "This sort of defect wasn't checked systematically, but donors' levels deeper than 0.1 eV were 0.3 eV from measured ones on average, and anion vacancies' 0.5 eV."}, "notes": ["Charges from +4 to +2 were calculated, in a supercell of 48 atoms whose images lie 10.8 Å apart. There, at one mean-value k-point, away from Γ, VASP relaxed ten defect structures with PBEsol, and then, with r²SCAN, the best at each charge that the defect held. A relaxation stops, often at its first step in the second functional, once it is predicted to gain under 4 meV more in the first or 8 meV in the second, and that gain is counted. One that runs out of steps may have up to 50 meV left. The size correction (after Kumagai and Oba) uses a static permittivity of 9 to 54 by axis.", "Only the nearest neighbours are listed, so longer bonds may be left out.", "A shallow level's depth isn't the hybrid's own, since the model takes its mass and permittivity from the study in r²SCAN.", "The remaining notes are on the crystal's structure and ground state.", "The gap in r²SCAN is typically 20 to 30% too narrow, by our tests."], "caution": "Some of these results are doubtful; see the notes after them.", "values": {"host_band_gap_eV": 1.57, "stable_charges": [2, 1, 0], "further_charges_may_be_stable": true, "transition_levels": [{"charges": "+2/+1", "above_valence_band_eV": 1.48, "below_conduction_band_eV": 0.1, "kind": "shallow donor"}, {"charges": "+1/0", "above_valence_band_eV": 1.55, "below_conduction_band_eV": 0.02, "kind": "shallow donor"}]}, "structure": {"cell": {"a": 8.285, "b": 8.328, "c": 6.863, "beta": 124.58}, "sites": [["Na", "4e", 0, 0.1343, 0.25], ["Sb", "4e", 0, 0.6015, 0.25], ["S", "8f", 0.2213, 0.4114, 0.2407]], "relaxed_in": "r²SCAN", "starting_structure": "a measured one from the Crystallography Open Database"}, "ground_state": {"method": "r²SCAN", "program": "our DFT code", "energy_above_hull_meV_per_atom": 0, "magnetic_order": "none"}, "notes_on_the_results": {"notes": ["VASP then ran HSE06 on one of the defect's structures and on the perfect cell, with the atoms held. Those are the states that were stable in r²SCAN or might become so, and the hybrid hasn't tested any other charge. The valence-band top is the perfect cell's highest level, moved by r²SCAN's step from its k-point to the true top, and the gap of 1.6 eV is HSE06's by our DFT code. These values leave out spin–orbit coupling, which narrows the ground state's gap by 0.05 eV.", "As the Fermi level rises through the gap, the defect's charge goes from +2 to +1, then 0. (+2/+1) is shallow: no supercell had that charge, and a hydrogen-like model with a calculated band mass of 0.49 free-electron masses binds it by roughly 0.097 eV. (+1/0) is shallow: no supercell had that charge, and a hydrogen-like model with a calculated band mass of 0.49 free-electron masses binds it by roughly 0.024 eV. No negative state was found to be stable in the gap.", "Counting from the valence-band top, the study from r²SCAN's energies, in the same gap, has (+2/+1) shallow, about 0.097 eV from the conduction-band bottom by a hydrogen-like model; (+1/0) shallow, about 0.024 eV from the conduction-band bottom by a hydrogen-like model.", "At a charge of +2, it has 6 S at 2.73 to 2.85 Å, where Na had 6 S at 2.92 to 2.97 Å.", "No run was made at a charge of +1 and 0, so a deeper state there isn't ruled out. No run was made at a negative charge, since the search stops where PBEsol shows no level of the defect's own for more electrons, so such a state isn't ruled out.", "The remaining notes are on the crystal's structure and ground state.", "The crystal's relaxation began in space group P-1 with 8 atoms in the primitive cell, and ended within 0.03 Å of the higher symmetry of space group C2/c."]}, "run_times": {"this_property": ["Our DFT code, r²SCAN single point, 2 runs (8 atoms): 5 s (4×4×4 k-mesh) and 21 s (240 k-points) on 4 vCPUs (Intel Xeon 6975P-C).", "Our DFT code, r²SCAN single point with band energies, 2 runs (8 atoms): 7 s (100 k-points, bands at 4 k-points) and 15 s (4×4×4 k-mesh, bands at 198 k-points) on 4 vCPUs (Intel Xeon 6975P-C).", "Our DFT code, HSE06 single point with band energies (8 atoms, 100 k-points, bands at 2 k-points): 1.7 min on 16 vCPUs (AMD EPYC).", "Our DFT code, r²SCAN DFPT Γ-point phonons, permittivity and Born charges with their ground state (8 atoms, 150 k-points, 448-point k-mesh for the density and further k-points of its own for the field's response): 2.0 min on 16 vCPUs (AMD EPYC).", "pydefect, finite-size charge corrections, 12 runs: 2 to 3 s each on 4 vCPUs (AMD EPYC), summing to 25 s.", "Its runs, timed or not, include those on the perfect crystal, and the semilocal search for the defect's structures."]}}